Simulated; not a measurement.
{"formula": "SrPb2CrCl8", "space_group": "P2/m", "property": "orbital make-up of the electronic states", "method": {"name": "r²SCAN+U+rVV10 (U = 1 eV on Cr), with Löwdin's projections of the states", "program": "our DFT code", "known_error": "In our tests on eleven compounds of Cr to Ni, VASP's U, which acts on other orbitals than our DFT code's, gave the d states 1 to 9 points more of the valence edge, in one made the lowest empty state another band's, and moved the d states' centre up by up to 0.4 eV and the anion's p down by up to 0.6 in the five where those were compared, while another choice of orbitals often changes a share by 10 to 60% of itself."}, "notes": ["Our DFT code projects the states on free atoms' orbitals, made orthogonal by Löwdin's method, and our own script averages over energy, so counts and shares are approximate.", "A shell's centre is the mean energy of the middle 80% of its filled states, over all its element's atoms, and its marks are the means around their 10% and 90% points. Its count includes its share of the bonds, so a formally empty shell has one too.", "Energies are from the valence-band top, and states are counted down to −17 eV. A shell may have gaps between its marks, so its centre is a mean and needn't be a level. Weight in a distant band can pull a mark far out, and the centre too.", "The U lowers the filled states of the shell that it acts on and raises the empty ones, so these figures depend on its size.", "The shares of the highest filled and the lowest empty state are means over any states that are degenerate with them. Those within 0.3 eV can differ, since a flatter band nearby can outweigh that state.", "The rest of the states lies in shells that aren't named, such as most elements' outer s, or in no orbital, as between the atoms. Most metals' empty p shells aren't projected on, so their neighbours' counts and shares take in part of that weight.", "The empty d shell of Sr is projected on for the shares, and not for the counts.", "The d shell of Sr is wide enough to take in part of the neighbours' states, so its weight in the filled states can be too high.", "These states are calculated without spin–orbit coupling, which would split Pb 6p.", "The remaining notes are on the crystal's structure and ground state.", "In our tests on five chlorides and bromides, the gap in r²SCAN with a U was up to 1.5 eV too narrow.", "r²SCAN+U+rVV10 can choose the wrong magnetic order, or give one to a crystal that really has none."], "caution": "The crystal's structure or ground state is in some doubt; see the notes after the results.", "values": {"filled_shells": {"Pb 6s": {"electrons_per_atom": 2.0, "centre_eV": -7.3, "lower_mark_eV": -9.0, "upper_mark_eV": -1.8}, "Pb 6p": {"electrons_per_atom": 1.2, "centre_eV": null, "lower_mark_eV": null, "upper_mark_eV": -3.2}, "Cr 3d": {"electrons_per_atom": 4.5, "centre_eV": -1.96, "lower_mark_eV": -4.4, "upper_mark_eV": -0.3}, "Cl 3p": {"electrons_per_atom": 5.6, "centre_eV": -3.44, "lower_mark_eV": -4.7, "upper_mark_eV": -2.2}}, "shares_within_0.3_eV_of_the_valence_band_top_percent": {"Cr 3d": 67, "Cl 3p": 23, "Pb 6p": 3, "Pb 6s": 1, "the rest": 5}, "shares_within_0.3_eV_of_the_conduction_band_bottom_percent": {"Cr 3d": 68, "Cl 3p": 18, "Pb 6p": 6, "the rest": 7}, "shares_of_the_highest_filled_state_percent": {"Cr 3d": 64, "Cl 3p": 25, "Pb 6p": 3, "Pb 6s": 2, "the rest": 5}, "shares_of_the_lowest_empty_state_percent": {"Cr 3d": 69, "Cl 3p": 17, "Pb 6p": 6, "the rest": 7}}, "structure": {"cell": {"a": 6.285, "b": 8.32, "c": 6.689, "beta": 92.19}, "sites": [["Sr", "1a", 0, 0, 0], ["Pb", "2l", 0.5, 0.2657, 0.5], ["Cr", "1b", 0, 0.5, 0], ["Cl", "2m", 0.2534, 0, 0.6558], ["Cl", "2n", 0.2356, 0.5, 0.6637], ["Cl", "4o", 0.2305, 0.2871, 0.1356]], "relaxed_in": "r²SCAN+U+rVV10 (U = 1 eV on Cr)", "starting_structure": "a calculated one from the Alexandria database"}, "ground_state": {"method": "r²SCAN+U+rVV10", "program": "our DFT code", "energy_above_hull_meV_per_atom": 85, "magnetic_order": "antiferromagnetic"}, "notes_on_the_results": {"notes": ["Part of Pb 6p lies far down, among the s bands, which pull its lower mark down to −15.6 eV, and can pull its centre too, which comes out at −5.88 eV, so neither is given as a value.", "The remaining notes are on the crystal's structure and ground state.", "The electrons with a U may settle in several states, and this is the lowest that a search found in this cell."]}, "run_times": {"this_property": ["Our DFT code, r²SCAN+U+rVV10 single point with density of states, 2 runs (24 atoms, 36 k-points, 324-point k-mesh for the density of states, spin-polarised): 2.5 to 3.4 min each on 16 vCPUs (Intel Xeon).", "Of these, the runs added for the analysis of the shells (methods run: r²SCAN+U+rVV10) used 54 vCPU-minutes.", "Of these, the runs added for the analysis of the band edges (methods run: r²SCAN+U+rVV10) used 41 vCPU-minutes.", "A calculation may also rest on runs that weren't added for it."]}}